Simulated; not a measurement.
{"formula": "MnGaB", "space_group": "Cmmm", "property": "magnetic ordering temperature, exchange couplings and magnons", "method": {"name": "r²SCAN linear response, with a classical Monte Carlo", "program": "The DFT code and UppASD 6.0.2"}, "notes": ["The spins are turned slightly, with all the electrons free to relax, and the energy is mapped on E = −Σ J e·e over pairs of unit vectors, so a positive J favours parallel spins.", "The Curie–Weiss temperature is much rougher than an ordering temperature, and can have the wrong sign where couplings compete.", "A coupling's neighbours are the number of such pairs that an atom of its first site has, on average.", "The remaining notes are on the crystal's structure and ground state.", "r²SCAN can give a metal moments that are too large, or that the real one lacks, and can choose the wrong order."], "caution": "Some of these results are doubtful; see the notes after them.", "values": {"neel_temperature_K": 796, "mean_field_temperature_K": 1240, "curie_weiss_temperature_K": 1050, "model_keeps_the_order": true, "magnon_bandwidth_meV": 473, "fastest_magnon_speed_km_per_s": 25, "slowest_magnon_speed_km_per_s": 8.7, "mean_spins_with_what_they_induce_μB": {"Mn": 2.32}, "chief_couplings": [{"pair": "Mn–Mn", "distance_Å": 2.75, "neighbours": 2, "spins": "parallel", "J_meV": 39.0}, {"pair": "Mn–Mn", "distance_Å": 2.92, "neighbours": 4, "spins": "parallel", "J_meV": 59.1}, {"pair": "Mn–Mn", "distance_Å": 4.01, "neighbours": 4, "spins": "parallel", "J_meV": 0.21}, {"pair": "Mn–Mn", "distance_Å": 4.13, "neighbours": 4, "spins": "parallel", "J_meV": 5.5}, {"pair": "Mn–Mn", "distance_Å": 5.84, "neighbours": 2, "spins": "parallel", "J_meV": 10.4}, {"pair": "Mn–Mn", "distance_Å": 5.84, "neighbours": 2, "spins": "parallel", "J_meV": -4.4}, {"pair": "Mn–Mn", "distance_Å": 6.46, "neighbours": 4, "spins": "parallel", "J_meV": -5.6}, {"pair": "Mn–Mn", "distance_Å": 6.53, "neighbours": 4, "spins": "parallel", "J_meV": -7.1}, {"pair": "Mn–Mn", "distance_Å": 6.53, "neighbours": 4, "spins": "parallel", "J_meV": -0.7}, {"pair": "Mn–Mn", "distance_Å": 6.55, "neighbours": 4, "spins": "opposed", "J_meV": -4.6}, {"pair": "Mn–Mn", "distance_Å": 8.21, "neighbours": 4, "spins": "parallel", "J_meV": -5.2}]}, "structure": {"cell": {"a": 2.922, "b": 16.397, "c": 2.922}, "sites": [["Mn", "4i", 0, 0.1788, 0], ["Ga", "4j", 0, 0.4239, 0.5], ["B", "4j", 0, 0.2781, 0.5]], "relaxed_in": "r²SCAN", "starting_structure": "a calculated one from the Alexandria database"}, "ground_state": {"method": "r²SCAN", "program": "dft", "energy_above_hull_meV_per_atom": 86, "magnetic_order": "antiferromagnetic"}, "notes_on_the_results": {"notes": ["With all its spins parallel, the crystal lies 8.3 meV per spin above this order in r²SCAN, which is far less than in the model. So its spins don't follow the model, and none of these values can be relied on.", "In this calculation it is a metal.", "All of one atom's couplings add up to: Mn +319 meV. In such a sum each counts as positive where it favours this order. The model fades them out between 12 and 24 Å, and each sum is of the faded ones, though the chief couplings are given whole. In the model, parallel spins lie 24 meV per spin above this order, with the structure held.", "In the model this order is stable against every small turn, so no spiral, canting or other order lies lower.", "Couplings that oppose this order cancel 35% of those that favour it. The Monte Carlo's figure is sensitive to errors in that share.", "The magnons are from linear spin-wave theory without anisotropy. The higher magnons would be broadened by the electrons' spin flips.", "The response is on a k-mesh of 867 points, with a smearing of 0.1 eV.", "A metal's distant couplings converge slowly. In our test on 142 metals of up to 16 atoms, by the force theorem, a k-mesh 1.5 times as fine, with the couplings faded out by 36 Å, changed the mean-field temperature by a median 1%. It changed those stiffnesses and magnon speeds that we would give as values by a median 3%, and one in ten by over 14%, and it reversed the order's stability against small turns in 9 of the metals.", "The remaining notes are on the crystal's structure and ground state.", "Against the structure on which the magnetic orders were first compared, the lowest one's relaxation strains the crystal by up to 2.1%."]}, "run_times": {"this_property": ["r²SCAN single point (12 atoms, 98 k-points, spin-polarised, light settings): 21 s on 4 vCPUs (AMD EPYC).", "r²SCAN single point with exchange couplings (12 atoms, 867 k-points, spin-polarised): 15 min on 8 vCPUs (Intel Xeon).", "UppASD, classical Heisenberg Monte Carlo temperature scan with the model's ground state and spin waves (4 spins and 3,274 couplings per cell, supercells of some thousands of spins): 6.3 min on 4 vCPUs (AMD EPYC).", "Together these used 2.4 vCPU-hours."]}}